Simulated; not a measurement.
{"formula": "Li2In2SiS6", "space_group": "Cc", "property": "relaxed structure and ground state", "method": {"name": "HSEsol", "program": "dft", "in_general": "The crystal is relaxed with density functional theory in a plane-wave PAW code, using HSEsol, a hybrid of PBEsol with a quarter of exact exchange at short range, with spin. DFT starts from a learned potential's guess (PET-MAD or PET-OMat) where that lies near the starting structure, and from the starting structure too where the guess goes far. A few collinear magnetic orders are tried wherever a moment survives, and the relaxation keeps the starting symmetry unless such an order lowers it. All this is at 0 K, for perfectly ordered crystals, without zero-point energy, spin–orbit coupling, a Hubbard U or long-range dispersion forces. Here r²SCAN relaxes each crystal first and searches its magnetic orders. HSEsol then relaxes it again on a coarser k-mesh, and its energy is corrected to the usual mesh by the change that r²SCAN shows between the two. In HSE06, where we tested it, that leaves an error of about 2 meV per atom in an insulator, and up to 20 in a metal. Where both functionals give a crystal no moments and a gap of over 0.15 eV, and r²SCAN shows that the coarser mesh displaces its structure, that is corrected in the same way.", "caveats": ["HSEsol keeps HSE06's screening length, which HSE06's authors chose partly by its agreement with 13 solids' measured band gaps, and this crystal may have been among them."]}, "values": {"volume_Å3_per_atom": 21.61, "density_g_per_cm3": 3.24, "formation_energy_eV_per_atom": -0.996, "band_gap_eV": 3.23, "least_direct_gap_eV": 3.23, "magnetic_order": "none"}, "structure": {"cell": {"a": 12.033, "b": 7.006, "c": 12.017, "beta": 110.17}, "sites": [["Li", "4a", 0, 0.1008, 0], ["Li", "4a", 0.2092, 0.2958, 0.6599], ["In", "4a", 0.0229, 0.4028, 0.3096], ["In", "4a", 0.3441, 0.0703, 0.0043], ["Si", "4a", 0.275, 0.2324, 0.2482], ["S", "4a", 0.0165, 0.2544, 0.4918], ["S", "4a", 0.2004, 0.2589, 0.0625], ["S", "4a", 0.2063, 0.0156, 0.7989], ["S", "4a", 0.2278, 0.4774, 0.3248], ["S", "4a", 0.3958, 0.2283, 0.6187], ["S", "4a", 0.4608, 0.2436, 0.3044]], "relaxed_in": "HSEsol", "starting_structure": "a measured one from the Crystallography Open Database", "before_relaxation": {"space_group": "Cc", "cell": {"a": 12.074, "b": 7.022, "c": 12.08, "beta": 110.06}, "sites": [["Li", "4a", 0, 0.0979, 0], ["Li", "4a", 0.2106, 0.3069, 0.6538], ["In", "4a", 0.0235, 0.402, 0.3089], ["In", "4a", 0.3443, 0.0703, 0.0039], ["Si", "4a", 0.2761, 0.2326, 0.2491], ["S", "4a", 0.0171, 0.2553, 0.4912], ["S", "4a", 0.2023, 0.2611, 0.0637], ["S", "4a", 0.2066, 0.0141, 0.7994], ["S", "4a", 0.2287, 0.4776, 0.3252], ["S", "4a", 0.397, 0.2287, 0.6183], ["S", "4a", 0.4616, 0.2431, 0.3035]]}}, "measured": ["Measured at an unlisted temperature: a = 12.074 Å, b = 7.022 Å, c = 12.080 Å and β = 110.06° (Yin et al., Inorganic Chemistry, 2012; COD 4329223). The relaxed volume is 1.1% smaller. In the measured cell, the relaxed fractional coordinates put every atom within 0.11 Å of its measured place."], "notes_on_the_results": {"notes": ["Relaxed Li₂In₂SiS₆: space group Cc, 22 atoms in the primitive cell, 21.61 Å³ per atom, 3.24 g/cm³", "Neighbours: Li1 and Li2 have 4 S at 2.48 to 2.59 Å [LiS₄, with angles of 87 to 124°]. In1 and In2 have 4 S at 2.45 to 2.50 Å [InS₄ tetrahedron, angles 94 to 118°]. Si has 4 S (2 at 2.10, 1 at 2.11 and 1 at 2.12 Å) [SiS₄ tetrahedron, angles 104 to 115°]. S1 and S5 have 2 In at 2.45 to 2.46 Å and 2 Li at 2.50 to 2.51 Å. S2, S3, S4 and S6 have 1 Si at 2.10 to 2.12 Å, 1 In at 2.46 to 2.50 Å and 1 Li at 2.48 to 2.59 Å. The shortest Li–Si distance is 3.48 Å, In–Si 3.50 Å, In–In 3.69 Å, Li–In 3.80 Å and Li–Li 3.80 Å.", "DFT ends in this structure both from the starting structure and from a learned potential's guess. Those two relaxations were in r²SCAN, from whose result HSEsol went on.", "Formation energy: −0.996 eV per atom, from bcc Li (space group Im-3m), tetragonal In (space group I4/mmm), Si (space group Fd-3m) and orthorhombic S₈ (space group Fddd).", "Magnetism: no moments.", "r²SCAN had relaxed the crystal to 22.34 Å³ per atom.", "Band gap (HSEsol): 3.23 eV, direct, at Γ. On this structure r²SCAN's gap is 2.74 eV, and direct."]}, "run_times": {"this_calculation": ["The learned potential PET-MAD, first guess at the structure, which DFT may not use (22 atoms): 13 s on 4 vCPUs (AMD EPYC).", "r²SCAN single point, 4 runs (22 atoms): from 6 s to 16 s (both of those: 81 k-points) on 16 vCPUs (AMD EPYC), summing to 50 s.", "r²SCAN single point (22 atoms, 15 k-points): 18 s on 4 vCPUs (Intel Xeon).", "r²SCAN relaxation, 2 runs (22 atoms, 5 steps): 7 s (15 k-points) and 15 s (24 k-points) on 16 vCPUs (AMD EPYC).", "HSEsol relaxation (22 atoms, 15 k-points, 5 steps): 15 min on 16 vCPUs (AMD EPYC).", "r²SCAN single point with band energies (22 atoms, 24 k-points, bands at 54 k-points): 9 s on 16 vCPUs (AMD EPYC).", "r²SCAN single point with band energies (22 atoms, 24 k-points, bands at 5 k-points): 24 s on 4 vCPUs (Intel Xeon).", "HSEsol single point (22 atoms, 24 k-points): 3.5 min on 16 vCPUs (Intel Xeon).", "Together these used 5.3 vCPU-hours."]}}